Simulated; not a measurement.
{"formula": "SnGe(PO4)2", "space_group": "C2/m", "property": "Seebeck coefficient against doping and temperature", "of": {"carriers": "electrons"}, "method": {"name": "Boltzmann equation at a constant relaxation time, on r²SCAN's bands with spin–orbit coupling", "program": "The DFT code and BoltzTraP2 26.3.1", "known_error": "In our only tests with gaps over 1 eV in r²SCAN, on three oxides and TiCoSb, whose gaps reach 2.2 eV, it fell short of all 14 measured coefficients, typically by a third."}, "notes": ["BoltzTraP2 interpolated the bands from 387 k-points that symmetry leaves distinct, and misses further points near the edges by about 1 meV.", "Each mass is that of one parabolic band with as many electrons and the same conductivity or Seebeck coefficient.", "The values without an axis are for grains of all orientations side by side. In so low a symmetry the axes are the conductivity's principal ones, which are found anew at each doping and temperature.", "While one sign of carrier conducts, the coefficient depends on how the relaxation time changes with energy, and not on its length. The second set of values has scattering in proportion to the density of states, which in doped crystals missed measurements by more, nearly always falling short, and sometimes had the wrong sign.", "The highest power factor is sought among the dopings of 10¹⁷ to 10²¹ per cm³ that give the coefficient the carriers' own sign, and leave the Fermi level within 0.5 eV of the gap.", "Doping only moves the Fermi level in the static crystal's bands, which is crude at 10²¹ per cm³. Phonon drag and polarons are left out, and whether the crystal can be so doped or so heated isn't calculated.", "The remaining notes are on the crystal's structure and ground state.", "The gap in r²SCAN is typically 20 to 30% too narrow, by our tests."], "values": {"net_doping_per_cm3": [1e+18, 1e+19, 1e+20, 1e+21], "seebeck_coefficient_microvolt_per_K": {"300 K": [-446, -257, -142, -99], "600 K": [-650, -454, -280, -146], "900 K": [-741, -543, -350, -174]}, "seebeck_coefficient_with_scattering_by_density_of_states_microvolt_per_K": {"300 K": [-371, -182, -24, 14], "600 K": [-499, -303, -120, 2], "900 K": [-591, -393, -200, -43]}, "seebeck_coefficient_by_axis_microvolt_per_K": {"best conducting": {"300 K": [-443, -253, -130, -103], "600 K": [-658, -463, -288, -148], "900 K": [-746, -548, -354, -176]}, "second": {"300 K": [-450, -262, -149, -92], "600 K": [-632, -437, -263, -138], "900 K": [-726, -529, -337, -168]}, "third": {"300 K": [-445, -257, -153, -100], "600 K": [-666, -471, -297, -153], "900 K": [-755, -557, -363, -180]}}, "conductivity_over_relaxation_time_1e18_per_ohm_m_s": {"300 K": [0.045, 0.44, 3.6, 22], "600 K": [0.028, 0.27, 2.5, 18], "900 K": [0.019, 0.19, 1.8, 15]}, "conductivity_over_relaxation_time_by_axis_1e18_per_ohm_m_s": {"best conducting": {"300 K": [0.057, 0.56, 4.4, 29], "600 K": [0.034, 0.34, 3.1, 24], "900 K": [0.024, 0.24, 2.3, 19]}, "second": {"300 K": [0.052, 0.51, 4.3, 23], "600 K": [0.032, 0.32, 2.8, 19], "900 K": [0.02, 0.2, 1.9, 15]}, "third": {"300 K": [0.026, 0.25, 2.0, 14], "600 K": [0.017, 0.17, 1.6, 12], "900 K": [0.012, 0.12, 1.2, 10]}}, "fermi_level_above_the_conduction_band_bottom_eV": {"300 K": [-0.06, 0.0, 0.09, 0.2], "600 K": [-0.23, -0.1, 0.02, 0.17], "900 K": [-0.44, -0.26, -0.08, 0.12]}, "conductivity_mass_in_electron_masses": {"300 K": [0.63, 0.64, 0.78, 1.3], "600 K": [1.0, 1.0, 1.1, 1.5], "900 K": [1.5, 1.5, 1.6, 1.9]}, "seebeck_mass_in_electron_masses": {"300 K": [0.69, 0.72, 1.2, 3.5], "600 K": [1.7, 1.7, 2.0, 2.9], "900 K": [2.3, 2.3, 2.3, 2.5]}, "highest_power_factor_over_relaxation_time_1e10_W_per_m_K2_s": {"300 K": 21, "600 K": 39, "900 K": 45}, "doping_at_that_power_factor_per_cm3": {"300 K": 1e+21, "600 K": 9e+20, "900 K": 1e+21}, "seebeck_coefficient_at_that_power_factor_microvolt_per_K": {"300 K": -100, "600 K": -151, "900 K": -177}, "gap_of_these_bands_eV": 4.38}, "structure": {"cell": {"a": 7.846, "b": 5.111, "c": 7.329, "beta": 93.12}, "sites": [["Sn", "2a", 0, 0, 0], ["Ge", "2c", 0, 0, 0.5], ["P", "4i", 0.3641, 0, 0.707], ["O", "4i", 0.231, 0, 0.5475], ["O", "4i", 0.301, 0, 0.8976], ["O", "8j", 0.0214, 0.2528, 0.3136]], "relaxed_in": "r²SCAN", "starting_structure": "a calculated one from the Open Quantum Materials Database"}, "ground_state": {"method": "r²SCAN", "program": "dft", "energy_above_hull_meV_per_atom": 37, "magnetic_order": "none"}, "notes_on_the_results": {"notes": ["The bands have a gap of 4.38 eV, against a gap of 4.43 eV without spin–orbit coupling.", "Within 0.3 eV of their bottom, the conduction bands have minima at the zone-boundary point k = (0, 0, 0.5) (one valley), at the zone-boundary point k = (0.5, 0.5, 0) (2 valleys, 0.14 eV higher) and at a point near k = (0.55, 0, 0.06) (2 valleys, 0.15 eV higher). Here k is in the reciprocal axes of the conventional cell. Valleys with a barrier of under 15 meV between them count as one."]}, "run_times": {"this_property": ["r²SCAN+SOC single point with band energies, 3 runs (12 atoms, 64 k-points): from 12 s (bands at 40 k-points) to 28 s (bands at 305 k-points) on 16 vCPUs (AMD EPYC), summing to 53 s.", "BoltzTraP2, band interpolation and Boltzmann transport (12 atoms, 7 bands, 387 irreducible k-points): 8 s on 4 vCPUs (AMD EPYC).", "BoltzTraP2, band interpolation and search for valleys (12 atoms, 7 bands, 387 irreducible k-points): 4 s on 4 vCPUs (AMD EPYC).", "Together these used 15 vCPU-minutes."]}}